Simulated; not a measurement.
{"formula": "Cu2CoSiS4", "space_group": "I-42m", "property": "lattice thermal conductivity", "of": {"temperature_K": 300}, "method": {"name": "the phonons' Boltzmann equation with three-phonon, four-phonon and isotope scattering but none by spins, and wave-like tunnelling between branches, on forces from r²SCAN", "program": "The DFT code, phono3py 4.13 and FourPhonon 1.3, with our own scripts for the force constants", "known_error": "In our test of r²SCAN near 300 K on 44 crystals that are bonded in three dimensions, it lay typically 13% above single crystals' measured values and 50% above polycrystals', and one in ten was off by a factor of 2. None of those was a metal or a magnet, or held hydrogen."}, "notes": ["The conductivity is a mean over directions, for the perfect lattice as it is at 0 K, whether or not that survives to this temperature.", "The force constants were fitted to the forces in 68 randomly displaced supercells, with Born charges found by perturbation theory with PBEsol+U, on the crystal as relaxed in that, with a U of 3.32 eV on Co.", "The strongest bonds set the cubic forces' share, which says little of a loosely held atom.", "The carriers' medians are weighted by the heat that each mode carries, and that of the free path needn't be the product of the other two. These medians follow whichever modes still carry the heat, so more scattering can raise them.", "Branches are counted from the lowest at each wavevector.", "The phonons' mesh has 1,210 wavevectors, and a listed mode's share of the heat is that of all its equivalent wavevectors together. The modes nearest Γ also stand for the longer waves that the mesh misses, so their shares, and those of the lowest frequencies, depend on the mesh.", "Tunnelling between branches is in the conductivity, and is left out of the shares of the heat and of the medians.", "The grains' walls are taken to scatter every phonon. The values by axis within one grain have the bulk crystal's tunnelling.", "The heat capacity and the diffusivity too are the vibrations' alone.", "Wavevectors q are in the reciprocal axes of the conventional cell.", "The remaining notes are on the crystal's structure and ground state.", "r²SCAN can choose the wrong magnetic order, or give one to a crystal that really has none."], "caution": "The crystal's structure or ground state is in some doubt; see the notes after the results.", "values": {"conductivity_W_per_m_K": 9.4, "conductivity_by_axis_W_per_m_K": {"a": 10, "b": 10, "c": 8.0}, "isotopically_pure_conductivity_W_per_m_K": 9.5, "conductivity_in_100_nm_grains_W_per_m_K": 3.9, "conductivity_by_axis_within_one_100_nm_grain_W_per_m_K": {"a": 4.3, "b": 4.3, "c": 3.1}, "frequency_below_which_heat_is_carried_in_100_nm_grains_cm-1": {"50%": 60, "90%": 126}, "percent_of_heat_by_the_lowest_three_branches_in_100_nm_grains": 80, "lattice_thermal_diffusivity_mm2_per_s": 4.6, "isochoric_heat_capacity_MJ_per_m3_K": 2.06, "heat_carriers": {"median_free_path_nm": 160, "median_speed_km_per_s": 2.8, "median_lifetime_ps": 48, "percent_of_heat_capacity_that_carries_half_the_heat": 0.46}, "frequency_below_which_heat_is_carried_cm-1": {"50%": 44, "90%": 80}, "percent_of_heat_by_frequency_cm-1": {"0 to 20": 5, "20 to 40": 39, "40 to 60": 29, "60 to 80": 17, "80 to 100": 3, "100 to 120": 2, "over 120": 5}, "percent_of_heat_by_branch": {"1": 36, "2": 32, "3": 23, "4": 1, "5": 1, "6": 1, "7 to 24": 6}, "modes_that_carry_the_most_heat": [{"branch": 3, "at": "q = (1/11, 0, 0)", "equivalent_wavevectors": 4, "frequency_cm-1": 32, "speed_km_per_s": 5.3, "lifetime_ps": 130, "percent_of_heat": 6.8}, {"branch": 3, "at": "q = (1/11, 0, 1/5)", "equivalent_wavevectors": 8, "frequency_cm-1": 50, "speed_km_per_s": 5.4, "lifetime_ps": 47, "percent_of_heat": 4.7}, {"branch": 2, "at": "q = (1/11, 0, 0)", "equivalent_wavevectors": 4, "frequency_cm-1": 21, "speed_km_per_s": 3.4, "lifetime_ps": 200, "percent_of_heat": 4.3}, {"branch": 1, "at": "q = (1/11, 0, 0)", "equivalent_wavevectors": 4, "frequency_cm-1": 20, "speed_km_per_s": 3.5, "lifetime_ps": 160, "percent_of_heat": 3.5}, {"branch": 1, "at": "q = (1/11, 0, 1/5)", "equivalent_wavevectors": 8, "frequency_cm-1": 21, "speed_km_per_s": 2.4, "lifetime_ps": 160, "percent_of_heat": 3.3}, {"branch": 2, "at": "q = (1/11, 0, 1/5)", "equivalent_wavevectors": 8, "frequency_cm-1": 31, "speed_km_per_s": 3.4, "lifetime_ps": 75, "percent_of_heat": 2.9}, {"branch": 3, "at": "q = (0, 0, 1/5)", "equivalent_wavevectors": 2, "frequency_cm-1": 35, "speed_km_per_s": 5.3, "lifetime_ps": 90, "percent_of_heat": 2.7}, {"branch": 2, "at": "q = (1/11, 1/11, 0)", "equivalent_wavevectors": 4, "frequency_cm-1": 29, "speed_km_per_s": 3.5, "lifetime_ps": 120, "percent_of_heat": 2.3}], "heat_capacity_weighted_anharmonic_linewidth_percent_of_frequency": 2.0, "cubic_forces_at_classical_thermal_displacements_percent_of_harmonic": 19, "four_phonon_percent_of_heat_carrying_phonons_scattering": 14, "tunnelling_percent_of_conductivity": 1}, "structure": {"cell": {"a": 5.195, "c": 10.42}, "sites": [["Cu", "4d", 0, 0.5, 0.25], ["Co", "2a", 0, 0, 0], ["Si", "2b", 0, 0, 0.5], ["S", "8i", 0.2376, 0.2376, 0.3785]], "relaxed_in": "r²SCAN", "starting_structure": "a measured one from the Crystallography Open Database"}, "ground_state": {"method": "r²SCAN", "program": "dft", "energy_above_hull_meV_per_atom": 0, "magnetic_order": "antiferromagnetic"}, "notes_on_the_results": {"notes": ["The forces are those of the antiferromagnetic state that was calculated, at 0 K. Its spins then have less symmetry than the crystal, so the fit averages the force constants over their domains, and misses the harmonic forces by 0.9%. Heat that the spins carry is left out, and so is their scattering of phonons. That scattering would lower the lattice's part, above all where the spins are disordered. In our test at 300 K, MnF₂, MnO and MnTe, and NiO and Fe₂O₃ with a U, came out at 0.7 to 1.4 times their measured conductivities, but Cr₂O₃ at 3.4 times.", "The conductivity would be 16% higher without four-phonon scattering, and unchanged in the relaxation-time approximation.", "Our own correction for the longest sound waves, which phono3py's mesh samples poorly, gives 16% of the conductivity.", "Tunnelling isn't calculated again for the mean values without four-phonon scattering, with one isotope of each element and in grains, but is held at 0.13 W/(m K).", "By the fitted force constants, the lowest optical mode at Γ is 94 cm⁻¹, moving the atoms mostly perpendicular to c, with 43% of its kinetic energy on Cu, 35% on Co and 20% on S; and the lowest mode of the waves that double the cell, at q = (1/2, 1/2, 0), is 65 cm⁻¹, moving the atoms mostly perpendicular to c, with 78% of its kinetic energy on Cu and 22% on S.", "A separate calculation of its harmonic spectrum, by frozen waves, found no imaginary mode at its own wavevectors.", "The remaining notes are on the crystal's structure and ground state.", "Without a U, the gap in r²SCAN of a compound with moments on an open d shell can be several times too narrow."]}, "run_times": {"this_property": ["Drawing of randomly displaced supercells: 2 s on 4 vCPUs (AMD EPYC).", "r²SCAN single point, 72 runs (spin-polarised): from 20 s (48 atoms, 2×2×2 k-mesh) to 95 s (80 atoms, 12 k-points) on 16 vCPUs (AMD EPYC), summing to 54 min.", "PBEsol+U single point, 4 runs (16 atoms, spin-polarised): from 15 s (25 k-points, light settings) to 45 s (50 k-points) on 4 vCPUs (AMD EPYC), summing to 1.8 min.", "PBEsol+U single point, 2 runs (16 atoms, spin-polarised): 16 s (144 k-points) and 19 s (192 k-points) on 16 vCPUs (AMD EPYC).", "PBEsol+U search for the lowest filling of the orbitals, 2 runs (16 atoms, 15 k-points, spin-polarised, light settings): 26 to 31 s each on 4 vCPUs (AMD EPYC).", "PBEsol+U relaxation (16 atoms, 72 k-points, spin-polarised, 5 steps): 17 s on 16 vCPUs (AMD EPYC).", "PBEsol+U single point with band energies, 3 runs (16 atoms, 144 k-points, spin-polarised): from 18 s (bands at 11 k-points) to 46 s (bands at 154 k-points) on 16 vCPUs (AMD EPYC), summing to 85 s.", "PBEsol+U DFPT permittivity and Born charges with their ground state (16 atoms, 98 k-points, 256-point k-mesh for the field's response in a reduced basis, spin-polarised): 7.9 min on 16 vCPUs (AMD EPYC).", "phono3py and FourPhonon, phonon Boltzmann transport with three-phonon scattering and randomly sampled four-phonon processes, after a fit of force constants to given forces (8 atoms, 1,210 three-phonon q-points): 2.7 min on 16 vCPUs (AMD EPYC).", "Together these used 18 vCPU-hours."]}}